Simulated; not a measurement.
{"series": "Reduction of Mo(IV) with 3 × chloride, at a net charge of q, to Mo(III), with a proton for each electron", "what_changes": "the net charge q, by protons", "about": "These values are gathered from the members' own records, and the series may have further members that aren't given here. A pair of members is compared in the methods that have both. The methods disagree on it if two put it in opposite orders, each by more than any stated margin, and it's otherwise too close to tell if one is within that margin. Signs are counted likewise. A percentage is null where the mean size is within the margin. Agreement between methods doesn't show that they're right.", "quantities": [{"quantity": "standard potential against the hydrogen electrode, in V, with 12 outer waters", "methods_and_checks": ["Single points in def2-TZVPD and SMD water, with any CCSD(T) in a local approximation (DLPNO) and near its basis limit, on B3LYP-D4's structures and vibrations of the lowest forms that a learned potential proposed, at 25 °C. Any CCSD(T) has ωB97M-V's outer waters. All methods share their arrangements, which scatter by about 6 kJ/mol a solute, so small differences between members may be chance. Against 76 potentials that were measured, or follow from measured constants, ωB97M-V's values with 12 outer waters were 0.20 V off on average (34% of their mean size), with a mean error of +0.12. The other methods' average misses were: PBE0-D3(BJ) 0.19, r²SCAN-D4 0.31, CCSD(T) 0.08 (on 12). Between like-charged cases that differ only in the ion or the ligand, the 104 changes were off by 35% of their measured mean size, and 96% of the 83 of 0.2 V or more had the right sign. Within one oxidation state, the 46 changes were off by 14% of their measured mean size, and 100% of the 35 of 0.2 V or more had the right sign. The check of ωB97M-V, whose marks were 0.3 V, 50% and 85%, was passed."], "members": [{"member": "q = 0", "note": "[MoCl₃(OH)(H₂O)₂] + H⁺ + e⁻ ⇌ [MoCl₃(H₂O)₃].", "ωB97M-V": 0.53, "PBE0-D3(BJ)": 0.38, "r²SCAN-D4": 0.08}, {"member": "q = −1", "note": "[MoCl₃(OH)₂(H₂O)]⁻ + H⁺ + e⁻ ⇌ [MoCl₃(OH)(H₂O)₂]⁻.", "ωB97M-V": 0.37, "PBE0-D3(BJ)": 0.29, "r²SCAN-D4": 0.02}], "agreement": {"margin": 0.05, "all methods": {"on_each_member's_sign": {"agree": 1, "disagree": 0, "too_close_to_tell": 1}, "on_each_pair's_order": {"agree": 1, "disagree": 0}}, "PBE0-D3(BJ) against ωB97M-V": {"on_each_member's_sign": {"agree": 2, "disagree": 0}, "on_each_pair's_order": {"agree": 1, "disagree": 0}, "mean_difference": -0.115, "mean_absolute_difference_as_percent_of_the_mean_size": 25.6, "mean_absolute_difference_in_changes_between_members_as_percent_of_their_mean_size": 43.8}, "r²SCAN-D4 against ωB97M-V": {"on_each_member's_sign": {"agree": 1, "disagree": 0, "too_close_to_tell": 1}, "on_each_pair's_order": {"agree": 1, "disagree": 0}, "mean_difference": -0.4, "mean_absolute_difference_as_percent_of_the_mean_size": 88.9, "mean_absolute_difference_in_changes_between_members_as_percent_of_their_mean_size": 62.5}}}, {"quantity": "standard potential against the hydrogen electrode, in V, with no outer waters", "methods_and_checks": ["Single points in def2-TZVPD and SMD water, with any CCSD(T) in a local approximation (DLPNO) and near its basis limit, on B3LYP-D4's structures and vibrations of the lowest forms that a learned potential proposed, at 25 °C. Each species' form was chosen by ωB97M-V, allowing for outer waters, and so needn't be its lowest without them, or in another method. Against 76 potentials that were measured, or follow from measured constants, ωB97M-V's values with no outer waters were 0.47 V off on average (83% of their mean size), with a mean error of +0.43. The other methods' average misses were: PBE0-D3(BJ) 0.36, r²SCAN-D4 0.27, LC-ωPBE-D3(BJ) 0.44, CCSD(T) 0.29 (on 12). Between like-charged cases that differ only in the ion or the ligand, the 104 changes were off by 29% of their measured mean size, and 99% of the 83 of 0.2 V or more had the right sign. Within one oxidation state, the 46 changes were off by 18% of their measured mean size, and 100% of the 35 of 0.2 V or more had the right sign. The check of ωB97M-V, whose marks were 0.3 V, 50% and 85%, was missed."], "members": [{"member": "q = 0", "note": "[MoCl₃(OH)(H₂O)₂] + H⁺ + e⁻ ⇌ [MoCl₃(H₂O)₃].", "ωB97M-V": 0.56, "PBE0-D3(BJ)": 0.41, "r²SCAN-D4": 0.13, "LC-ωPBE-D3(BJ)": 0.63}, {"member": "q = −1", "note": "[MoCl₃(OH)₂(H₂O)]⁻ + H⁺ + e⁻ ⇌ [MoCl₃(OH)(H₂O)₂]⁻.", "ωB97M-V": 0.07, "PBE0-D3(BJ)": -0.07, "r²SCAN-D4": -0.34, "LC-ωPBE-D3(BJ)": 0.12}], "agreement": {"margin": 0.05, "all methods": {"on_each_member's_sign": {"agree": 1, "disagree": 1}, "on_each_pair's_order": {"agree": 1, "disagree": 0}}, "PBE0-D3(BJ) against ωB97M-V": {"on_each_member's_sign": {"agree": 1, "disagree": 1}, "on_each_pair's_order": {"agree": 1, "disagree": 0}, "mean_difference": -0.145, "mean_absolute_difference_as_percent_of_the_mean_size": 46.0, "mean_absolute_difference_in_changes_between_members_as_percent_of_their_mean_size": 2.0}, "r²SCAN-D4 against ωB97M-V": {"on_each_member's_sign": {"agree": 1, "disagree": 1}, "on_each_pair's_order": {"agree": 1, "disagree": 0}, "mean_difference": -0.42, "mean_absolute_difference_as_percent_of_the_mean_size": 133.3, "mean_absolute_difference_in_changes_between_members_as_percent_of_their_mean_size": 4.1}, "LC-ωPBE-D3(BJ) against ωB97M-V": {"on_each_member's_sign": {"agree": 2, "disagree": 0}, "on_each_pair's_order": {"agree": 1, "disagree": 0}, "mean_difference": 0.06, "mean_absolute_difference_as_percent_of_the_mean_size": 19.0, "mean_absolute_difference_in_changes_between_members_as_percent_of_their_mean_size": 4.1}}}]}